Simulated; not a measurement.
{"formula": "GaV2O4", "space_group": "I4_1/amd", "property": "relaxed structure and formation energy", "method": {"name": "r²SCAN+U (U = 1 eV on V)", "program": "dft", "known_error": "On oxides and halides with a U in our tests, it missed measured formation enthalpies by 0.03 eV per atom and volumes by 1% on average. Its competing phases and elements may have used one too. Put on one zero, their energies agreed within 0.13 meV per atom in nine of ten, but about one magnetic run in fifty ended in another state."}, "notes": ["A learned potential took the relaxation's first steps, and DFT finished it. No distortion of lower symmetry was looked for, except any that an order of spins or orbitals brings, so the crystal may be unstable against one.", "The hull is built from a list of measured and predicted phases of these elements, in the same method. Most of those were relaxed by a learned potential and then loosely by DFT, which in a few left the potential's cell as it was.", "The energies of the metals with a U, and of O₂, F₂ and Cl₂, each have a shift that is fitted to measured formation enthalpies.", "The states at the Fermi level are averaged over about 0.1 eV.", "The formation energy is relative to α-Ga, V's fitted energy and O₂'s fitted energy.", "r²SCAN+U can choose the wrong magnetic order, or give one to a crystal that really has none."], "caution": "Some of these results are doubtful; see the notes after them.", "values": {"formation_energy_eV_per_atom": -2.368, "energy_above_hull_meV_per_atom": 0, "band_gap_eV": 0.0, "states_at_fermi_level_per_eV_per_atom": 0.13, "unenhanced_sommerfeld_coefficient_mJ_per_K2_per_mol_of_atoms": 0.31, "density_g_per_cm3": 5.32, "volume_Å3_per_atom": 10.5, "magnetic_order": "antiferromagnetic", "kind_of_order_is_decided_in_this_method": true, "net_moment_μB_per_formula_unit": 0.0, "dimensions_of_bonding": 3, "is_polar": false, "nearest_neighbours_Å": {"Ga–O": 1.86, "V–O": 2.06}, "neighbours": {"Ga": "4 O at 1.86 Å [GaO₄ tetrahedron]", "V": "6 O (4 at 2.06 and 2 at 2.10 Å) [VO₆ octahedron]", "O": "1 Ga at 1.86 Å and 3 V (2 at 2.06 and 1 at 2.10 Å)"}, "shortest_distances_of_other_pairs_Å": {"V–V": 2.94, "Ga–V": 3.45, "Ga–Ga": 3.63}, "lowest_mixture_of_other_formulas": [{"formula": "V2O3", "space_group": "C2/c", "share_of_atoms": 0.714, "formation_energy_eV_per_atom": -2.517, "structure_is_from": "the Materials Project"}, {"formula": "GaO", "space_group": "Pbca", "share_of_atoms": 0.286, "formation_energy_eV_per_atom": -1.843, "structure_is_from": "our own calculations"}], "energy_above_that_mixture_meV_per_atom": -44}, "structure": {"origin_choice": 2, "cell": {"a": 5.874, "c": 8.524}, "sites": [["Ga", "4a", 0, 0.75, 0.125], ["V", "8d", 0, 0, 0.5], ["O", "16h", 0, 0.0049, 0.2541]], "relaxed_in": "r²SCAN+U (U = 1 eV on V)", "before_relaxation": {"source": "a calculated one from the Open Quantum Materials Database", "space_group": "I4_1/amd", "origin_choice": 2, "cell": {"a": 5.931, "c": 8.641}, "sites": [["Ga", "4a", 0, 0.75, 0.125], ["V", "8d", 0, 0, 0.5], ["O", "16h", 0, 0.0039, 0.2551]]}}, "notes_on_the_results": {"notes": ["No other structure of this formula was found to lie lower.", "Occupations of the d shells' natural orbitals, out of 1 for each spin, with U = 1 eV on V: V, majority 0.98, 0.97, 0.54, 0.22, 0.19 and minority 0.18, 0.17, 0.07 × 2, 0.06.", "The electrons with a U may settle in several states, and this is the lowest that a search found in this cell.", "It has no gap, as the valence and conduction bands overlap, by at least 0.24 eV.", "The crystal comes out as a metal with its U, which suits insulators: a U favours moments, and an order of charges or orbitals that would open a gap can be missed."]}, "run_times": {"relaxation_and_ground_state": ["The learned potential PET-OMat, first guess at the structure, which DFT may not use (14 atoms): 11 s on 4 vCPUs (Intel Xeon).", "r²SCAN+U single point, 8 runs (14 atoms): from 8 s (200 k-points, light settings) to 24 s (75 k-points, spin-polarised) on 4 vCPUs, summing to 1.8 min.", "r²SCAN+U single point, 10 runs (spin-polarised): from 9 s to 55 s (both of those: 14 atoms, 200 k-points, light settings) on 16 vCPUs (AMD EPYC), summing to 3.1 min.", "r²SCAN+U search for the lowest filling of the orbitals, 2 runs (14 atoms, 16 k-points, spin-polarised, light settings): 8 to 18 s each on 4 vCPUs.", "r²SCAN+U relaxation (14 atoms, 245 k-points, spin-polarised, 7 steps): 26 s on 4 vCPUs (AMD EPYC 9R45).", "r²SCAN+U relaxation (14 atoms, 600 k-points, spin-polarised, 2 steps): 4 s on one H100 GPU.", "r²SCAN+U relaxation, 6 runs (spin-polarised): from 16 s (14 atoms, 245 k-points, 6 steps) to 91 s (14 atoms, 600 k-points, 2 steps) on 16 vCPUs (AMD EPYC), summing to 3.5 min.", "r²SCAN+U single point with band energies, 3 runs (14 atoms, 600 k-points, spin-polarised): from 18 s (bands at 54 k-points) to 37 s (bands at 400 k-points) on 16 vCPUs (AMD EPYC), summing to 74 s.", "Together these used 2.3 vCPU-hours and 4 s of an H100."]}}